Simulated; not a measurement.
{"formula": "HgGeF6", "space_group": "R-3", "property": "orbital make-up of the electronic states", "method": {"name": "r²SCAN, with Löwdin's projections of the states", "program": "our DFT code", "known_error": "In our tests on 61 crystals, our DFT code and VASP agreed within 0.05 eV on a centre and 1 point on a share nine times in ten, but another choice of orbitals often changes a share by 10 to 60% of itself, and typically moves a centre by 0.1 eV, or by 0.3 for an early metal's d and 0.7 for a metal's p."}, "notes": ["Our DFT code projects the states on free atoms' orbitals, made orthogonal by Löwdin's method, and our own script averages over energy, so counts and shares are approximate.", "A shell's centre is the mean energy of the middle 80% of its filled states, over all its element's atoms, and its marks are the means around their 10% and 90% points. Its count includes its share of the bonds, so a formally empty shell has one too.", "What a shell has below the lowest energy that is counted, as in the 2s bands of N, O and F, is left out, so its count can be short.", "Energies are from the valence-band top, and states are counted down to −12 eV, or −17 for Hg 5d and Ge 4s. A shell may have gaps between its marks, so its centre is a mean and needn't be a level. Weight in a distant band can pull a mark far out, and the centre too.", "The shares of the highest filled and the lowest empty state are means over any states that are degenerate with them. Those within 0.3 eV can differ, since a flatter band nearby can outweigh that state.", "These states are calculated without spin–orbit coupling, which would split Hg 5d.", "The remaining notes are on the crystal's structure and ground state.", "The gap of a halide in r²SCAN is typically 25 to 35% too narrow, by our tests."], "caution": "Some of these results are doubtful; see the notes after them.", "values": {"filled_shells": {"Hg 5d": {"electrons_per_atom": 9.9, "centre_eV": -2.99, "lower_mark_eV": -4.6, "upper_mark_eV": -0.5}, "Ge 4s": {"electrons_per_atom": 0.5, "centre_eV": -7.15, "lower_mark_eV": -7.2, "upper_mark_eV": -5.6}, "Ge 4p": {"electrons_per_atom": 0.7, "centre_eV": -4.11, "lower_mark_eV": -5.1, "upper_mark_eV": -2.1}, "F 2p": {"electrons_per_atom": 5.6, "centre_eV": -2.14, "lower_mark_eV": -4.9, "upper_mark_eV": -0.6}}, "shares_within_0.3_eV_of_the_valence_band_top_percent": {"F 2p": 68, "Hg 5d": 30, "the rest": 1}, "shares_within_0.3_eV_of_the_conduction_band_bottom_percent": {"F 2p": 13, "Ge 4s": 11, "Ge 4p": 1, "the rest": 75}, "shares_of_the_highest_filled_state_percent": {"F 2p": 76, "Hg 5d": 23, "the rest": 1}, "shares_of_the_lowest_empty_state_percent": {"Ge 4s": 12, "F 2p": 12, "the rest": 76}}, "structure": {"cell": {"a": 5.103, "c": 14.248}, "sites": [["Hg", "3a", 0, 0, 0], ["Ge", "3b", 0, 0, 0.5], ["F", "18f", 0.017, 0.2965, 0.4269]], "relaxed_in": "r²SCAN", "starting_structure": "a calculated one, made by putting other elements into a structure from the Materials Project or the Crystallography Open Database and relaxing it with the learned potential PET-OMat"}, "ground_state": {"method": "r²SCAN", "program": "our DFT code", "energy_above_hull_meV_per_atom": 0, "magnetic_order": "none"}, "notes_on_the_results": {"notes": ["The rest of the states lies in shells that aren't named, such as most elements' outer s, or in no orbital, as between the atoms. At the conduction-band bottom it is so large that the named shells are a poor description. Most metals' empty p shells aren't projected on, so their neighbours' counts and shares take in part of that weight."]}, "run_times": {"this_property": ["Our DFT code, r²SCAN single point with density of states (8 atoms, 6×6×6 k-mesh, 13×13×13 k-mesh for the density of states): 11 s on 16 vCPUs (Intel Xeon)."]}}